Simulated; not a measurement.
{"formula": "MgPdSi", "space_group": "P2_1/c", "property": "band gap", "method": {"name": "HSE06, without phonons or spin–orbit coupling", "program": "dft", "known_error": "In our tests HSE06 closed several narrow gaps, of up to 0.3 eV, and an optical one of 0.75 eV. A zero can also be false where the real crystal has a lower symmetry."}, "structure": {"cell": {"a": 5.57, "b": 5.237, "c": 7.414, "beta": 114.52}, "sites": [["Mg", "4e", 0.2052, 0.1156, 0.3838], ["Pd", "4e", 0.3882, 0.6055, 0.299], ["Si", "4e", 0.1926, 0.6135, 0.5294]], "relaxed_in": "r²SCAN", "starting_structure": "a guess, made by putting other elements into another crystal's structure, and relaxing or resizing it with learned potentials"}, "values": {"band_gap_eV": 0.0}, "ground_state": {"method": "r²SCAN", "program": "dft", "energy_above_hull_meV_per_atom": 17, "band_gap_eV": 0.0, "magnetic_order": "none"}, "run_times": {"this_property": ["HSE06 single point with band energies (12 atoms, 72 k-points, bands at 12 k-points): 29 s on 16 vCPUs (AMD EPYC)."]}}